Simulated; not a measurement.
{"formula": "La2MnNiGe4", "space_group": "Amm2", "property": "plasma frequency and Fermi velocity", "method": {"name": "r²SCAN", "program": "The DFT code and BoltzTraP2 26.3.1", "known_error": "In our tests on 28 metals, its plasma frequencies missed the measured ones by 13% in the median and were mostly too high, most of all in the magnets Fe and FeSn, at 1.7 and 2.6 times the measured."}, "notes": ["BoltzTraP2 interpolated the bands from 1284 irreducible k-points. The sums over the Fermi surface are at 300 K, without spin–orbit coupling, averaged over magnetic domains. The plasma frequency is Drude's, unscreened. All electrons are taken to have one mean free path λ, which isn't calculated. Correlations that make electrons heavier are left out.", "These are the figures of the magnetic order that is given, and can change much with that order.", "The remaining notes are on the crystal's structure and ground state.", "r²SCAN can give a metal moments that are too large, or that the real one lacks, and can choose the wrong order."], "caution": "The crystal's structure or ground state is in some doubt; see the notes after the results.", "structure": {"cell": {"a": 4.297, "b": 4.44, "c": 17.062}, "sites": [["La", "2a", 0, 0, 0], ["La", "2b", 0.5, 0, 0.2137], ["Mn", "2a", 0, 0, 0.7881], ["Ni", "2b", 0.5, 0, 0.4236], ["Ge", "2a", 0, 0, 0.3602], ["Ge", "2a", 0, 0, 0.6441], ["Ge", "2b", 0.5, 0, 0.5611], ["Ge", "2b", 0.5, 0, 0.8634]], "relaxed_in": "r²SCAN", "starting_structure": "a calculated one from the Open Quantum Materials Database"}, "values": {"plasma_frequency_eV": 2.2, "rms_fermi_velocity_1e5_m_per_s": 2.75, "resistivity_times_mean_free_path_1e-16_ohm_m2": 31.3, "lowest_plasma_frequency_eV": 1.72, "highest_plasma_frequency_eV": 2.62, "resistivity_times_mean_free_path_along_best_axis_1e-16_ohm_m2": 24.1, "resistivity_times_mean_free_path_along_worst_axis_1e-16_ohm_m2": 44.4}, "ground_state": {"method": "r²SCAN", "program": "dft", "energy_above_hull_meV_per_atom": 50, "magnetic_order": "antiferromagnetic"}, "notes_on_the_results": {"notes": ["The plasma frequency is 2.62 eV along a, 2.15 along b and 1.72 along c, with a root mean square of 2.20. On their own k-mesh, these sums have 0.50 states per eV and atom at the Fermi level.", "The resistivity times λ is 24.1 × 10⁻¹⁶ Ω m² along a, 31.5 along b and 44.4 along c, with a harmonic mean of 31.3.", "The remaining notes are on the crystal's structure and ground state.", "In its magnetic order, a distortion shifts atoms by up to 0.02 Å, which is averaged out in the structure that is given."]}, "run_times": {"this_property": ["r²SCAN single point with band energies, 9 runs (16 atoms, 288 k-points, spin-polarised): from 1.9 min (bands at 77 k-points) to 5.1 min (bands at 320 k-points) on 16 vCPUs (Intel Xeon), summing to 32 min.", "BoltzTraP2, band interpolation and Boltzmann transport, 4 runs (16 atoms): from 4 s (16 bands, 175 irreducible k-points) to 11 s (16 bands, 1,284 irreducible k-points) on 4 vCPUs (Intel Xeon), summing to 26 s.", "Together these used 8.5 vCPU-hours."]}}